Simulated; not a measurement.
{"material": "Pm-3m HfRu(110) on C2/m Nb₆C₅(110)", "family": "joints between two conductors", "design": {"substrate": "Nb6C5", "film": "HfRu", "fit": 1}, "method": "One abrupt interface between two stoichiometric slabs in vacuum, at 0 K, with the film strained to the substrate. Indices are on the axes of each space group's standard setting. Each crystal was relaxed beforehand in r²SCAN+rVV10 in VASP. The learned potential PET-MAD ranked its faces and endings, and with D3 chose the arrangement, and but for magnetic metals and some other magnets set the film's thinning and inner displacements and each slab's far face, which DFT holds as they are. r²SCAN+rVV10 in our DFT code (PAW, 480 eV, dipole correction) relaxed up to 6 Å on each side of the interface, and the same atoms of each slab alone, for up to three pairs of endings. The values are those of the pair with the highest work of separation less the cost of its two cuts, which is the potential's less what the bare slabs gain in DFT.", "check_against_measurements": {"summary": "The works were compared with published values for 30 pairs. The 6 pairs of solid elements, whose values rest on estimated surface energies, were 0.27 J/m² off (root mean square), but the 24 of a metal on a carbide, nitride or boride, mostly measured as liquid drops and then raised by 28% (the median by which the solid metals' calculated surface energies exceed their liquids' measured surface tensions), were 1.3 J/m² too high on average, and their differences hardly beat predicting none (1.15 against 1.26 J/m²). The work functions of 41 faces, nearly all of elements, were 0.31 eV off, and 0.11 eV too low on average. Works between other compounds, and the distance, are unchecked. About a fifth of the library was added after this comparison: most of its magnets, ordered alloys and semimetals, every crystal of over 24 atoms, and those with Pr, Nd or a noble gas.", "properties": {"work of separation": {"bar": "missed, with an error in a change of 1.18 J/m², against a bar of 0.45 and 1.44 for predicting no change", "least_change_taken_as_resolved": "1.45 J/m²"}, "contact potential": {"bar": "missed, with an error in a change of 0.41 eV, against a bar of 0.30 and 0.82 for predicting no change", "least_change_taken_as_resolved": "0.45 eV"}}}, "warnings": ["Nothing tests how far the two crystals would react in time, or whether this interface could be grown. Other faces, endings or oxygen contents can give very different values."], "substrate": {"formula": "Nb6C5", "space_group": "C2/m", "lattice_lengths_A": [5.478, 9.474, 5.469], "face": "(110)", "cells_in_the_ending": 1, "outer_planes_before_relaxing": "Nb, C at 0.4 Å, Nb at 0.8 Å, C at 1.1 Å", "on_the_relaxed_bare_face": "each element's outermost atom lies at a depth of 0.0 Å for Nb and 0.3 Å for C", "bare_work_function_eV": 3.39}, "film": {"formula": "HfRu", "space_group": "Pm-3m", "lattice_lengths_A": [3.219, 3.219, 3.219], "face": "(110)", "cells_in_the_ending": 1, "outer_planes_before_relaxing": "HfRu, HfRu at 2.3 Å", "on_the_relaxed_bare_face": "each element's outermost atom lies at a depth of 0.0 Å for Hf and 0.2 Å for Ru", "note": "The lattice lengths are the unstrained crystal's, and the bare levels the strained film's.", "bare_work_function_eV": 4.47}, "fit": "4 cells of HfRu(110) on 2 of Nb₆C₅(110), with [1-11] along [1-10], in 59.0 Å² and 114 atoms; the film is strained by +2.5% and −1.9% in the plane and +0.1% along its normal", "values": {"work_of_separation_J_per_m2": 3.68, "shortest_distance_across_A": 2.09, "contact_potential_eV": 1.07}, "standard_errors": {"work_of_separation_J_per_m2": 0.04, "contact_potential_eV": 0.12, "shortest_distance_across_A": 0.01}, "definitions": {"work_of_separation_J_per_m2": "The energy to part the interface into two relaxed slabs, with the film still strained.", "shortest_distance_across_A": "The shortest distance between an atom of the substrate and one of the film.", "contact_potential_eV": "The film's work function less the substrate's, on the bare faces that join.", "standard_errors": "Rough allowances for tied endings, a field in a slab, charge in r²SCAN's bands or a semimetal's gap on the k-mesh. They aren't statistical, and leave out the method's own error."}, "search": ["the learned potential PET-MAD, with D3's dispersion, relaxed 30 placings of 3 pairs of endings, and has a work of separation of 3.98 J/m² for this one", "Nb₆C₅ ends, before relaxing and in one cell of its face, in Nb, C at 0.4 Å, Nb at 0.8 Å, C at 1.1 Å", "HfRu ends, before relaxing and in one cell of its face, in HfRu, HfRu at 2.3 Å"], "other_endings": ["in the same DFT with Nb₆C₅ ending in Nb, C at 0.3 Å, NbC at 0.9 Å, Nb at 1.4 Å, which ranks 0.14 J/m² behind: contact potential +1.10 eV and work of separation 3.79 J/m², with a bare work function of 3.37 eV for Nb₆C₅ and Ru–C nearest across (its joined cell's furthest atom, of Nb, moved 0.33 Å)", "in the same DFT with Nb₆C₅ ending in C, Nb at 0.4 Å, Nb at 1.1 Å, C at 1.5 Å, which ranks 0.17 J/m² behind: contact potential +0.83 eV and work of separation 3.77 J/m², with a bare work function of 3.63 eV for Nb₆C₅ and Ru–C nearest across (its joined cell's furthest atom, of Hf, moved 0.86 Å)", "another pair of endings ties with the first, in this ranking or in the potential's alone, so its values could have come first"], "bonding": "shortest distance across 2.09 Å (Ru–C, the film's atom first); contacts within 1.17 times their covalent radii and 0.7 Å of both atoms' shortest: Ru–C 1.7 per nm² at 2.09 Å, Hf–C 3.4 per nm² at 2.21–2.69 Å, Ru–Nb 6.8 per nm² at 2.55–3.07 Å, Hf–Nb 10.2 per nm² at 2.71–3.69 Å", "structure": {"cell_A": [[-0.923, 5.393, 0.0], [-10.938, 0.0, 0.0], [0.0, 0.0, 40.32]], "symbols": "Nb C Nb C Nb C Nb C Nb C Nb Nb C Nb C Nb C Nb C Nb C Nb Nb C Nb C Nb C Nb C Nb C Nb Nb C Nb C Nb C Nb C Nb C Nb Nb C Nb C Nb C Nb C Nb C Nb Nb C Nb C Nb C Nb C Nb C Nb Hf Ru Hf Ru Hf Ru Hf Ru Hf Ru Hf Ru Hf Ru Hf Ru Hf Ru Hf Ru Hf Ru Hf Ru Hf Ru Hf Ru Hf Ru Hf Ru Hf Ru Hf Ru Hf Ru Hf Ru Hf Ru Hf Ru Hf Ru Hf Ru", "substrate_atoms": 66, "positions_from_the_learned_potential_A": [[-2.78, 3.99, 7.18], [-3.64, 2.16, 7.46], [-4.56, 0.19, 7.96], [-1.01, 3.56, 8.07], [-1.9, 1.62, 8.67], [-3.72, 4.92, 8.88], [-4.68, 2.92, 9.19], [-5.49, 0.91, 9.65], [-2.0, 4.35, 10.05], [-2.79, 2.31, 10.43], [-3.67, 0.4, 10.82], [-0.92, 1.61, 11.57], [-2.77, 5.1, 11.96], [-3.57, 3.05, 12.39], [-4.58, 1.1, 12.71], [-0.94, 4.53, 13.16], [-1.85, 2.47, 13.46], [-2.75, 0.41, 13.75], [-4.58, 3.84, 14.2], [-5.59, 1.88, 14.53], [-1.84, 5.22, 14.96], [-2.76, 3.33, 15.36], [-5.48, 4.51, 16.11], [-0.92, 2.63, 16.49], [-1.74, 0.6, 16.84], [-3.66, 4.02, 17.28], [-4.51, 2.03, 17.69], [-6.36, 5.38, 17.98], [-1.84, 3.34, 18.34], [-2.77, 1.41, 18.85], [-4.6, 4.78, 19.08], [-5.48, 2.74, 19.41], [-0.93, 0.81, 19.56], [-8.25, 3.99, 7.18], [-9.1, 2.16, 7.46], [-10.03, 0.19, 7.96], [-6.48, 3.56, 8.07], [-7.37, 1.62, 8.67], [-9.18, 4.92, 8.88], [-10.14, 2.92, 9.19], [-10.96, 0.91, 9.65], [-7.47, 4.35, 10.05], [-8.26, 2.31, 10.43], [-9.14, 0.4, 10.82], [-6.39, 1.61, 11.57], [-8.24, 5.1, 11.96], [-9.04, 3.05, 12.39], [-10.05, 1.1, 12.71], [-6.41, 4.53, 13.16], [-7.31, 2.47, 13.46], [-8.22, 0.41, 13.75], [-10.05, 3.84, 14.2], [-11.06, 1.88, 14.53], [-7.31, 5.22, 14.95], [-8.23, 3.33, 15.34], [-10.96, 4.51, 16.11], [-6.39, 2.62, 16.48], [-7.17, 0.57, 16.84], [-9.14, 4.03, 17.27], [-9.99, 2.06, 17.71], [-11.81, 5.38, 17.94], [-7.31, 3.31, 18.29], [-8.21, 1.39, 18.75], [-10.07, 4.81, 19.05], [-10.91, 2.72, 19.51], [-6.38, 0.83, 19.68], [-9.58, 2.26, 33.14], [-1.15, 0.9, 32.92], [-10.6, 0.23, 30.85], [-11.07, 2.93, 30.8], [-9.58, 2.26, 28.51], [-1.15, 0.91, 28.51], [-10.61, 0.22, 26.24], [-11.07, 2.92, 26.23], [-9.58, 2.24, 23.96], [-1.15, 0.92, 23.94], [-10.52, 0.16, 21.83], [-11.01, 2.88, 21.54], [-1.61, 3.61, 33.14], [-4.11, 2.25, 32.92], [-2.63, 1.58, 30.85], [-3.09, 4.28, 30.8], [-1.61, 3.61, 28.51], [-4.12, 2.26, 28.51], [-2.63, 1.59, 26.24], [-3.09, 4.29, 26.23], [-1.65, 3.57, 23.91], [-4.1, 2.28, 23.94], [-2.79, 1.68, 21.47], [-3.09, 4.39, 21.66], [-4.57, 4.96, 33.14], [-7.08, 3.6, 32.92], [-5.59, 2.93, 30.85], [-5.14, 0.23, 30.8], [-4.58, 4.95, 28.51], [-7.08, 3.61, 28.51], [-5.59, 2.94, 26.24], [-5.13, 0.24, 26.24], [-4.55, 4.98, 23.93], [-7.09, 3.6, 23.98], [-5.58, 3.04, 21.57], [-5.13, 0.25, 21.84], [-6.61, 0.91, 33.14], [-10.04, 4.95, 32.92], [-8.56, 4.28, 30.85], [-8.1, 1.58, 30.8], [-6.62, 0.91, 28.51], [-10.05, 4.95, 28.51], [-8.56, 4.27, 26.25], [-8.11, 1.57, 26.25], [-6.62, 0.93, 23.97], [-10.05, 4.91, 23.97], [-8.53, 4.17, 21.67], [-8.06, 1.49, 21.78]], "relaxed_positions_A": [[-2.78, 3.99, 7.18], [-3.64, 2.16, 7.46], [-4.56, 0.19, 7.96], [-1.01, 3.56, 8.07], [-1.9, 1.62, 8.67], [-3.72, 4.92, 8.88], [-4.68, 2.92, 9.19], [-5.49, 0.91, 9.65], [-2.0, 4.35, 10.05], [-2.79, 2.31, 10.43], [-3.67, 0.4, 10.82], [-0.92, 1.61, 11.57], [-2.77, 5.1, 11.96], [-3.57, 3.05, 12.39], [-4.58, 1.1, 12.71], [-0.94, 4.53, 13.16], [-1.85, 2.47, 13.46], [-2.75, 0.41, 13.75], [-4.58, 3.84, 14.2], [-5.59, 1.88, 14.53], [-1.84, 5.23, 14.96], [-2.76, 3.34, 15.37], [-5.48, 4.53, 16.11], [-0.92, 2.64, 16.49], [-1.73, 0.6, 16.85], [-3.67, 4.03, 17.27], [-4.53, 2.04, 17.69], [-6.37, 5.4, 18.0], [-1.83, 3.36, 18.32], [-2.76, 1.42, 18.85], [-4.6, 4.76, 19.07], [-5.48, 2.76, 19.42], [-0.94, 0.84, 19.61], [-8.25, 3.99, 7.18], [-9.1, 2.16, 7.46], [-10.03, 0.19, 7.96], [-6.48, 3.56, 8.07], [-7.37, 1.62, 8.67], [-9.18, 4.92, 8.88], [-10.14, 2.92, 9.19], [-10.96, 0.91, 9.65], [-7.47, 4.35, 10.05], [-8.26, 2.31, 10.43], [-9.14, 0.4, 10.82], [-6.39, 1.61, 11.57], [-8.24, 5.1, 11.96], [-9.04, 3.05, 12.39], [-10.05, 1.1, 12.71], [-6.41, 4.53, 13.16], [-7.31, 2.47, 13.46], [-8.22, 0.41, 13.75], [-10.05, 3.84, 14.2], [-11.06, 1.88, 14.53], [-7.31, 5.23, 14.95], [-8.22, 3.34, 15.34], [-10.96, 4.52, 16.11], [-6.39, 2.64, 16.47], [-7.18, 0.58, 16.85], [-9.14, 4.02, 17.26], [-9.99, 2.06, 17.71], [-11.82, 5.39, 17.96], [-7.32, 3.33, 18.31], [-8.19, 1.39, 18.69], [-10.06, 4.81, 19.05], [-10.91, 2.73, 19.53], [-6.4, 0.86, 19.72], [-9.58, 2.25, 33.15], [-1.14, 0.9, 32.93], [-10.6, 0.23, 30.86], [-11.06, 2.92, 30.81], [-9.58, 2.25, 28.53], [-1.15, 0.9, 28.53], [-10.61, 0.22, 26.26], [-11.07, 2.92, 26.26], [-9.57, 2.24, 23.99], [-1.14, 0.93, 23.98], [-10.52, 0.17, 21.86], [-10.98, 2.9, 21.6], [-1.6, 3.6, 33.15], [-4.11, 2.25, 32.93], [-2.63, 1.57, 30.86], [-3.09, 4.27, 30.81], [-1.61, 3.6, 28.53], [-4.11, 2.25, 28.53], [-2.63, 1.58, 26.26], [-3.09, 4.28, 26.25], [-1.64, 3.57, 23.93], [-4.1, 2.27, 23.98], [-2.78, 1.68, 21.53], [-3.1, 4.4, 21.73], [-4.57, 4.95, 33.15], [-7.07, 3.59, 32.93], [-5.59, 2.92, 30.86], [-5.13, 0.23, 30.81], [-4.57, 4.95, 28.53], [-7.08, 3.6, 28.53], [-5.58, 2.93, 26.26], [-5.13, 0.23, 26.28], [-4.55, 4.97, 23.96], [-7.08, 3.6, 24.02], [-5.59, 3.03, 21.6], [-5.12, 0.24, 21.85], [-6.61, 0.9, 33.15], [-10.04, 4.94, 32.93], [-8.56, 4.27, 30.86], [-8.1, 1.58, 30.81], [-6.62, 0.9, 28.53], [-10.04, 4.95, 28.53], [-8.55, 4.27, 26.27], [-8.1, 1.57, 26.27], [-6.61, 0.91, 23.99], [-10.04, 4.9, 24.01], [-8.52, 4.17, 21.69], [-8.05, 1.5, 21.83]], "largest_force_eV_per_A": 0.031}, "run_times": ["structure search with the learned potential PET-MAD and D3 (114 atoms): 148 s on 16 vCPUs (Intel Xeon).", "r²SCAN+rVV10 relaxation of a slab in our DFT code, 7 runs (48 to 114 atoms): 61 to 842 s each on 16 vCPUs (Intel Xeon).", "r²SCAN+rVV10 single point of a slab in our DFT code, 7 runs (48 to 114 atoms): 35 to 513 s each on 16 vCPUs (AMD EPYC, Intel Xeon)."]}